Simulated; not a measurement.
{"formula": "MnAl2", "space_group": "C2/c", "property": "relaxed structure and formation energy", "method": {"name": "r²SCAN", "program": "dft", "known_error": "On magnetic metals in our tests, it missed measured formation enthalpies by 0.08 eV per atom and volumes by 2% on average. Its competing phases and elements may have used one too. Put on one zero, their energies agreed within 0.13 meV per atom in nine of ten, but about one magnetic run in fifty ended in another state."}, "notes": ["A learned potential took the relaxation's first steps, and DFT finished it. No distortion of lower symmetry was looked for, except any that an order of spins or orbitals brings, so the crystal may be unstable against one.", "The hull is built from a list of measured and predicted phases of these elements, in the same method. Most of those were relaxed by a learned potential and then loosely by DFT, which in a few left the potential's cell as it was.", "In our tests the cohesive energies of 22 transition metals missed by 0.4 eV per atom on average, and a compound carries its elements' errors in proportion.", "The states at the Fermi level are averaged over about 0.1 eV.", "A label such as Al1 counts that element's sites, in the structure's order.", "The formation energy is relative to antiferromagnetic δ-Mn (lower in r²SCAN than its usual form) and fcc Al.", "r²SCAN can give a metal moments that are too large, or that the real one lacks, and can choose the wrong order."], "values": {"formation_energy_eV_per_atom": -0.231, "energy_above_hull_meV_per_atom": 32, "cohesive_energy_eV_per_atom": 3.7, "band_gap_eV": 0.0, "states_at_fermi_level_per_eV_per_atom": 0.34, "unenhanced_sommerfeld_coefficient_mJ_per_K2_per_mol_of_atoms": 0.8, "density_g_per_cm3": 4.27, "volume_Å3_per_atom": 14.12, "magnetic_order": "antiferromagnetic", "kind_of_order_is_decided_in_this_method": true, "net_moment_μB_per_formula_unit": 0.0, "dimensions_of_bonding": 3, "is_polar": false, "nearest_neighbours_Å": {"Mn–Al": 2.64}, "neighbours": {"Mn": "10 Al (4 at 2.64, 2 at 2.67 and 4 at 2.75 Å) and 2 Mn at 2.85 Å [cuboctahedron]", "Al1": "5 Mn (2 at 2.64, 1 at 2.67 and 2 at 2.75 Å) and 7 Al at 2.67 to 2.86 Å [cuboctahedron]", "Al2": "5 Mn (2 at 2.64, 1 at 2.67 and 2 at 2.75 Å) and 7 Al at 2.64 to 2.86 Å [cuboctahedron]"}, "lowest_mixture_of_other_formulas": [{"formula": "Mn3Al5", "space_group": "I4/mmm", "share_of_atoms": 0.711, "formation_energy_eV_per_atom": -0.283, "structure_is_from": "Alexandria"}, {"formula": "Mn3Al10", "space_group": "P6_3/mmc", "share_of_atoms": 0.289, "formation_energy_eV_per_atom": -0.214, "structure_is_from": "the Materials Project"}], "energy_above_that_mixture_meV_per_atom": 32}, "structure": {"cell": {"a": 4.767, "b": 8.077, "c": 4.787, "beta": 113.13}, "sites": [["Mn", "4e", 0, 0.0962, 0.25], ["Al", "4e", 0, 0.4272, 0.25], ["Al", "4e", 0, 0.7656, 0.25]], "relaxed_in": "r²SCAN", "before_relaxation": {"source": "a calculated one from the Alexandria database", "space_group": "Fddd", "origin_choice": 2, "cell": {"a": 4.719, "b": 7.935, "c": 8.628}, "sites": [["Mn", "8a", 0.125, 0.125, 0.125], ["Al", "16f", 0.125, 0.4521, 0.125]]}}, "notes_on_the_results": {"notes": ["The crystal's relaxation began in space group Fddd with 6 atoms in the primitive cell, and didn't keep that symmetry.", "Another structure of this formula, one from Alexandria in space group I4/mmm, lies 16 meV per atom above the crystal."]}, "run_times": {"relaxation_and_ground_state": ["The learned potential PET-OMat, first guess at the structure, which DFT may not use (6 atoms): 11 s on 4 vCPUs (AMD EPYC).", "r²SCAN single point, 10 runs (6 atoms): from 6 s (5×5×5 k-mesh, spin-polarised) to 28 s (1,080 k-points, spin-polarised) on 4 vCPUs (AMD EPYC), summing to 2.2 min.", "r²SCAN single point, 17 runs (spin-polarised): from 6 s (12 atoms, 384 k-points, light settings) to 25 s (12 atoms, 540 k-points) on 16 vCPUs (AMD EPYC), summing to 3.2 min.", "r²SCAN relaxation, 9 runs (spin-polarised): from 10 s (6 atoms, 8×8×8 k-mesh, 8 steps) to 35 s (12 atoms, 256 k-points, 11 steps) on 16 vCPUs (AMD EPYC), summing to 3.2 min.", "r²SCAN single point with band energies (12 atoms, 540 k-points, bands at 404 k-points, spin-polarised): 26 s on 16 vCPUs (AMD EPYC).", "Together these used 2.0 vCPU-hours."]}}